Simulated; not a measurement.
{"formula": "Li3CaCuN2", "space_group": "Imma", "property": "spin–orbit splittings at the band edges", "method": {"name": "r²SCAN with spin–orbit coupling", "program": "dft", "known_error": "In our tests on 11 semiconductors with no atom heavier than tellurium, r²SCAN's split-off energies were typically 5% under the measured ones (in Carrier and Wei, arXiv:cond-mat/0403409), while its gaps are usually too narrow, and its spin splittings have had only one test against measurement (Sakano et al., arXiv:1205.3005)."}, "notes": ["The bands, and so the gap, were made self-consistent with spin–orbit coupling, with no atom moved.", "The crystal has an inversion, which with time reversal keeps every level twofold, so no band's spins are split.", "Coordinates of k are in the reciprocal axes of the conventional cell."], "caution": "The crystal's structure or ground state is in some doubt; see the notes after the results.", "values": {"r²SCAN_gap_without_the_coupling_eV": 0.31, "r²SCAN_gap_with_the_coupling_eV": 0.3, "valence_top_at": "near k = (0.5, 0, 0.17)", "conduction_bottom_at": "near k = (0.5, 0.48, 0.04)", "valence_spin_splitting_meV": 0, "valence_spin_splitting_coefficient_α_eV_Å": 0, "conduction_spin_splitting_meV": 0, "conduction_spin_splitting_coefficient_α_eV_Å": 0}, "structure": {"cell": {"a": 3.623, "b": 3.79, "c": 25.942}, "sites": [["Li", "4e", 0, 0.25, 0.0222], ["Li", "4e", 0, 0.25, 0.228], ["Li", "4e", 0, 0.25, 0.692], ["Ca", "4e", 0, 0.25, 0.1259], ["Cu", "4e", 0, 0.25, 0.5575], ["N", "4e", 0, 0.25, 0.3095], ["N", "4e", 0, 0.25, 0.9392]], "relaxed_in": "r²SCAN", "starting_structure": "a calculated one, made by putting other elements into a structure from the Materials Project or the Crystallography Open Database and relaxing it with the learned potential PET-OMat"}, "ground_state": {"method": "r²SCAN", "program": "dft", "energy_above_hull_meV_per_atom": 28, "magnetic_order": "none"}, "notes_on_the_results": {"notes": ["Without the coupling, neither edge is a threefold level that lies clear of the other bands, so no split-off energy is given.", "The remaining notes are on the crystal's structure and ground state.", "In r²SCAN, a gap as narrow as this crystal's is often half the real one, or less."]}, "run_times": {"this_property": ["r²SCAN+SOC single point with band energies (14 atoms, 96 k-points, with a search for the band edges over many further k-points): 14 s on 16 vCPUs (Intel Xeon)."]}}